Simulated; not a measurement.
{"material": "amorphous SiO₂/largely crystalline HfO₂ with an oxide layer of 75% Tb and 25% P", "family": "dipole layers between amorphous silica and largely crystalline hafnia", "design": {"dopant": "Tb", "codopant": "P", "share": 25}, "added_cations_1e14_per_cm2": {"P": 1.81, "Tb": 5.44}, "method": "Learned potentials made this structure. NEP89 quenched the two films, and PET-MAD relaxed them, and then, with every mass set to 25 u, melted the middle of the stack at 5000 K, held it at 3200 K for 4.5 ps, cooled it to 1400 K in 9 ps and then to 100 K, and relaxed it. r²SCAN in our DFT code at 500 eV (PAW, Γ point, dipole correction) then relaxed it for up to 12 steps, towards 0.12 eV/Å. Atoms tagged 0 stayed where the potentials put them, and those tagged 2 moved as one body. The undoped stacks' and crystalline oxides' values were calculated beforehand in our DFT code, with the same PAW files. A threshold shift is the vacuum step of a blank, which is the same stack with a layer of HfO₂, less this stack's. The learned potential is poor for open 4f shells, so it melted Y in place of Tb, and only the DFT relaxation tells the two apart. There Tb is trivalent, with its 4f electrons held in the core, so their levels are left out of the gap. In trials with P alone, no chain of bonds joined the silica to the hafnia in 3 of 16 cells. The shift of such a cell is that of two separate faces with the oxide between them, and not of a bonded gate stack.", "check_against_measurements": "This method missed its check: for six elements, differences between mean shifts were 0.32 V off, where 0.25 was allowed and predicting no change gives 0.44. That supports a large change's direction, and not its size. The other quantities are unchecked. No measured shift was compared for P. No measured shift was compared for Tb.", "limits": "There is no silicon channel, gate metal or fixed charge, and the layer was put at the interface by hand. The potentials have no explicit long-range electrostatics. PET-MAD's energies favour large dipoles more than r²SCAN's do, so it probably exaggerates differences between layers. The slab's free faces can set its gap. The melt's height is fixed by an assumed volume for each oxide, which the added thickness mostly repeats.", "note": "This is one small glass. Its step scatters from glass to glass by 0.6 to 1.2 V, depending on the layer, so only the mean of many is a prediction. A state's shares are as our DFT code divides it among the atoms, and another division would give other shares.", "caution": "Some of these results are doubtful; see the notes after them.", "zero_of_the_shifts": "The blank only adds HfO₂ to HfO₂, which should shift nothing, yet its vacuum step lies 0.26 ± 0.05 V from that of the stack with no layer, for an unknown cause. So the zero of these shifts is unsure by about that much, and those from the blank were mostly more negative than the measured ones.", "threshold_shift_of_all_cells_V": {"mean": -0.314, "standard_error": 0.079, "cells": 126, "mean_from_the_stack_with_no_layer": -0.048}, "r2SCAN": {"vacuum_step_hafnia_less_silica_eV": -2.469, "slab_gap_eV": 4.108, "highest_filled_state_shares": {"O": 0.97, "Si": 0.03, "Hf": 0.0, "Tb": 0.0, "P": 0.0}, "lowest_empty_state_shares": {"O": 0.4, "Si": 0.0, "Hf": 0.6, "Tb": 0.0, "P": 0.0}, "threshold_shift_V": 0.564, "largest_force_left_eV_per_angstrom": 0.226, "dopants": {"P": {"effective_coordination_number": 3.98, "oxygen_bond_angstrom": 1.537, "share_of_its_oxygens_on_Si": 0.12, "share_of_its_oxygens_on_Hf": 0.38}, "Tb": {"effective_coordination_number": 4.92, "oxygen_bond_angstrom": 2.249, "share_of_its_oxygens_on_Si": 0.31, "share_of_its_oxygens_on_Hf": 0.58}}, "Si_O_Si_bridges": 43, "oxygens_on_one_Si": 10, "O_O_bonds": 0}, "structure_from_the_learned_potentials": {"cell_angstrom": [10.5, 10.5, 30.0], "elements": "O O O O O Si O Si O O O O Si O Si O Si O Si O O O O Si O Si Si Si O Si O O O Si O Si Si O Si Si O O Si O O Si O Si O O O O O O O Si Si O O O O Si O O O O O O Si O O Si O Hf O O O O Hf Hf O O Hf O O Hf O O Hf O Hf O O O O O Hf O Hf O O O O O O O Hf O O O Hf Hf Hf O O Hf O Hf Hf O O O Hf Hf Hf O O O O O O Hf Hf Hf O O Hf O O O O O O Hf O Tb O O P O Tb Tb O O O O Tb Tb O Tb O O P O O O", "tags": "0001011101010110011000000001011011100000001011011100110001011111101111011222212112112211212122221211222212212112211212122211112221121112111112121111111111111111111111", "positions_angstrom": [[1.98, 3.914, 8.133], [7.871, 2.614, 8.251], [5.545, 5.747, 6.755], [4.862, 7.739, 10.407], [4.013, 0.08, 6.174], [2.824, 2.357, 11.686], [3.758, 2.892, 10.496], [1.538, 5.282, 11.655], [9.98, 6.447, 5.373], [0.267, 9.679, 15.79], [4.756, 4.007, 8.522], [5.917, 1.689, 9.696], [0.583, 4.335, 8.862], [6.86, 9.598, 10.067], [4.499, 8.637, 14.355], [0.914, 9.46, 9.112], [7.845, 2.907, 6.636], [2.032, 3.767, 12.074], [2.126, 10.425, 9.778], [8.814, 4.104, 6.114], [8.344, 1.584, 5.8], [6.611, 7.559, 8.432], [1.002, 4.284, 5.719], [5.262, 9.753, 6.791], [1.362, 9.98, 6.598], [8.335, 0.04, 6.322], [10.143, 5.045, 6.213], [10.333, 0.709, 16.18], [5.351, 8.254, 6.167], [7.576, 3.97, 11.758], [9.754, 1.566, 14.847], [2.798, 0.661, 8.426], [0.3, 5.584, 12.661], [6.883, 0.646, 10.547], [6.404, 0.608, 12.064], [9.176, 7.733, 6.011], [5.084, 4.227, 6.953], [10.095, 8.07, 7.308], [2.203, 3.553, 6.545], [0.196, 9.522, 7.664], [6.27, 3.27, 6.385], [4.989, 9.603, 8.378], [8.627, 2.656, 14.33], [9.394, 0.018, 7.578], [8.425, 1.197, 10.32], [5.192, 3.144, 9.888], [2.123, 1.965, 6.24], [3.545, 7.964, 11.366], [1.234, 1.248, 16.955], [6.078, 3.909, 11.097], [6.756, 10.362, 6.662], [8.835, 9.25, 5.394], [3.278, 8.927, 15.32], [5.674, 9.722, 14.813], [10.26, 2.956, 9.035], [2.582, 0.539, 6.827], [6.294, 7.138, 6.884], [2.834, 9.225, 10.627], [7.734, 7.048, 6.204], [4.082, 8.552, 12.794], [8.56, 3.831, 10.507], [9.368, 5.498, 13.458], [8.038, 5.333, 12.49], [2.639, 6.574, 11.606], [1.944, 1.143, 10.899], [10.331, 5.324, 7.816], [7.89, 2.724, 12.82], [0.918, 5.186, 10.168], [8.802, 2.564, 9.545], [7.249, 2.343, 15.173], [3.7, 4.014, 6.136], [5.798, 8.599, 9.382], [9.436, 5.68, 17.225], [1.686, 7.487, 23.099], [5.184, 0.804, 24.627], [10.436, 1.117, 22.801], [5.182, 3.611, 24.565], [5.156, 5.072, 20.699], [8.687, 2.237, 23.094], [5.051, 1.419, 19.032], [8.798, 5.008, 20.248], [1.684, 0.804, 24.622], [3.362, 3.937, 20.532], [5.158, 7.774, 20.977], [5.187, 8.864, 24.573], [5.187, 7.488, 23.104], [6.684, 7.928, 19.022], [1.769, 10.34, 20.904], [3.437, 10.152, 24.199], [0.645, 9.832, 18.779], [10.437, 10.154, 24.197], [5.162, 10.364, 20.653], [3.435, 1.118, 22.807], [8.686, 6.051, 24.624], [5.181, 6.05, 24.627], [6.94, 8.896, 22.622], [1.638, 1.101, 19.327], [10.435, 6.37, 22.805], [8.573, 1.271, 18.988], [1.74, 7.782, 20.916], [1.684, 6.05, 24.62], [3.435, 6.371, 22.804], [1.682, 3.611, 24.56], [6.935, 6.372, 22.812], [3.439, 0.035, 18.718], [3.429, 3.64, 22.61], [10.433, 4.9, 24.189], [3.443, 7.834, 19.03], [10.435, 8.891, 22.619], [8.702, 10.251, 20.297], [1.767, 6.537, 19.15], [3.432, 4.901, 24.191], [5.184, 2.236, 23.098], [10.36, 7.258, 19.32], [8.587, 2.567, 20.973], [6.937, 10.154, 24.203], [6.98, 2.588, 18.953], [1.684, 2.236, 23.091], [6.873, 9.249, 20.538], [1.689, 8.862, 24.568], [8.684, 3.612, 24.563], [10.43, 3.642, 22.606], [10.486, 8.958, 20.46], [5.098, 6.535, 19.264], [10.447, 3.75, 20.525], [8.466, 8.011, 17.297], [6.934, 3.645, 22.612], [6.936, 1.122, 22.813], [8.687, 8.863, 24.576], [1.663, 5.063, 20.716], [1.505, 7.253, 17.256], [6.934, 4.901, 24.196], [6.985, 3.965, 20.486], [3.456, 9.216, 20.549], [10.385, 2.068, 19.319], [8.69, 0.805, 24.624], [8.444, 6.704, 18.97], [3.14, 2.576, 18.976], [6.782, 5.311, 18.738], [5.135, 2.538, 20.788], [8.515, 7.787, 20.886], [3.444, 8.894, 22.617], [9.012, 0.58, 17.176], [8.687, 7.49, 23.104], [6.52, 5.402, 15.742], [2.192, 9.348, 17.056], [4.041, 5.219, 15.902], [9.297, 4.136, 14.416], [5.223, 6.176, 15.831], [3.664, 1.847, 12.973], [10.157, 7.552, 16.046], [6.711, 9.052, 16.965], [5.153, 7.119, 14.602], [0.588, 4.522, 18.616], [3.447, 5.209, 18.738], [6.634, 0.072, 18.566], [6.909, 3.632, 16.921], [2.992, 3.672, 17.021], [9.271, 6.814, 14.322], [5.598, 1.286, 13.78], [5.268, 7.139, 17.065], [9.185, 3.279, 17.345], [10.264, 4.367, 17.272], [1.709, 2.515, 20.994], [4.978, 2.495, 17.201], [0.877, 4.213, 16.256]]}, "structure_after_r2SCAN": {"cell_angstrom": [10.5, 10.5, 30.0], "elements": "O O O O O Si O Si O O O O Si O Si O Si O Si O O O O Si O Si Si Si O Si O O O Si O Si Si O Si Si O O Si O O Si O Si O O O O O O O Si Si O O O O Si O O O O O O Si O O Si O Hf O O O O Hf Hf O O Hf O O Hf O O Hf O Hf O O O O O Hf O Hf O O O O O O O Hf O O O Hf Hf Hf O O Hf O Hf Hf O O O Hf Hf Hf O O O O O O Hf Hf Hf O O Hf O O O O O O Hf O Tb O O P O Tb Tb O O O O Tb Tb O Tb O O P O O O", "tags": "0001011101010110011000000001011011100000001011011100110001011111101111011222212112112211212122221211222212212112211212122211112221121112111112121111111111111111111111", "positions_angstrom": [[1.98, 3.914, 8.133], [7.871, 2.614, 8.251], [5.545, 5.747, 6.755], [4.862, 7.798, 10.478], [4.013, 0.08, 6.174], [2.688, 2.421, 11.619], [3.698, 2.924, 10.488], [1.445, 5.374, 11.64], [9.98, 6.447, 5.373], [-0.37, 10.208, 15.813], [4.756, 4.007, 8.522], [5.914, 1.757, 9.807], [0.583, 4.335, 8.862], [6.852, 9.634, 10.07], [3.927, 8.969, 14.314], [0.914, 9.46, 9.112], [7.845, 2.907, 6.636], [1.938, 3.85, 12.048], [2.08, 10.473, 9.742], [8.814, 4.104, 6.114], [8.344, 1.584, 5.8], [6.611, 7.559, 8.432], [1.002, 4.284, 5.719], [5.262, 9.753, 6.791], [1.362, 9.98, 6.598], [8.335, 0.04, 6.322], [10.143, 5.045, 6.213], [9.667, 1.217, 16.233], [5.351, 8.254, 6.167], [7.438, 4.219, 11.616], [9.195, 2.058, 14.889], [2.798, 0.661, 8.426], [0.191, 5.67, 12.642], [6.895, 0.672, 10.59], [6.452, 0.613, 12.12], [9.176, 7.733, 6.011], [5.084, 4.227, 6.953], [10.095, 8.07, 7.308], [2.203, 3.553, 6.545], [0.196, 9.522, 7.664], [6.27, 3.27, 6.385], [4.989, 9.603, 8.378], [8.127, 3.16, 14.338], [9.394, 0.018, 7.578], [8.432, 1.224, 10.353], [5.136, 3.194, 9.887], [2.123, 1.965, 6.24], [3.465, 8.049, 11.32], [0.53, 1.825, 17.005], [5.956, 4.152, 10.965], [6.756, 10.362, 6.662], [8.835, 9.25, 5.394], [2.724, 9.442, 15.238], [5.206, 9.931, 14.778], [10.26, 2.956, 9.035], [2.582, 0.539, 6.827], [6.294, 7.138, 6.884], [2.85, 9.287, 10.503], [7.734, 7.048, 6.204], [3.754, 8.823, 12.736], [8.494, 3.855, 10.483], [9.186, 5.83, 13.288], [7.954, 5.63, 12.208], [2.558, 6.658, 11.59], [1.833, 1.198, 10.843], [10.331, 5.324, 7.816], [7.529, 3.058, 12.801], [0.861, 5.231, 10.152], [8.791, 2.58, 9.549], [6.688, 2.89, 15.11], [3.7, 4.014, 6.136], [5.801, 8.613, 9.392], [8.68, 6.251, 17.144], [0.826, 8.108, 23.026], [4.323, 1.424, 24.553], [9.575, 1.738, 22.727], [4.322, 4.232, 24.491], [4.303, 5.66, 20.64], [7.826, 2.857, 23.021], [4.241, 1.948, 19.027], [7.957, 5.585, 20.181], [0.823, 1.425, 24.548], [2.512, 4.524, 20.467], [4.295, 8.359, 20.894], [4.327, 9.485, 24.5], [4.326, 8.109, 23.03], [5.865, 8.486, 18.966], [0.923, 10.921, 20.855], [2.576, 10.773, 24.125], [-0.106, 10.346, 18.704], [9.577, 10.775, 24.123], [4.335, 10.935, 20.613], [2.575, 1.739, 22.733], [7.826, 6.672, 24.551], [4.321, 6.671, 24.553], [6.079, 9.517, 22.548], [0.82, 1.655, 19.258], [9.575, 6.991, 22.731], [7.744, 1.872, 18.933], [0.918, 8.36, 20.84], [0.824, 6.671, 24.546], [2.575, 6.992, 22.731], [0.822, 4.232, 24.486], [6.075, 6.992, 22.738], [2.636, 0.57, 18.696], [2.569, 4.261, 22.536], [9.573, 5.521, 24.116], [2.6, 8.405, 18.917], [9.575, 9.512, 22.545], [7.909, 10.838, 20.234], [0.923, 7.091, 19.08], [2.571, 5.522, 24.117], [4.324, 2.857, 23.024], [9.529, 7.817, 19.261], [7.728, 3.151, 20.89], [6.077, 10.775, 24.129], [6.12, 3.17, 18.871], [0.824, 2.856, 23.017], [6.065, 9.834, 20.464], [0.828, 9.483, 24.495], [7.824, 4.233, 24.49], [9.57, 4.263, 22.532], [9.662, 9.54, 20.374], [4.256, 7.098, 19.197], [9.605, 4.328, 20.455], [7.693, 8.551, 17.218], [6.073, 4.266, 22.538], [6.075, 1.742, 22.74], [7.827, 9.484, 24.503], [0.823, 5.654, 20.666], [0.716, 7.758, 17.157], [6.073, 5.522, 24.122], [6.13, 4.55, 20.402], [2.613, 9.781, 20.471], [9.565, 2.623, 19.28], [7.83, 1.426, 24.55], [7.62, 7.261, 18.883], [2.35, 3.121, 18.944], [5.937, 5.871, 18.687], [4.307, 3.132, 20.748], [7.67, 8.374, 20.812], [2.584, 9.515, 22.543], [8.308, 1.112, 17.174], [7.826, 8.111, 23.031], [6.111, 6.133, 15.782], [1.546, 9.801, 16.997], [3.822, 5.375, 16.108], [8.827, 4.611, 14.37], [4.689, 6.624, 15.872], [3.489, 1.9, 12.92], [9.404, 8.075, 15.92], [5.954, 9.619, 16.954], [4.277, 7.348, 14.585], [-0.258, 5.086, 18.591], [2.6, 5.754, 18.671], [5.872, 0.634, 18.585], [5.98, 4.129, 16.789], [2.215, 4.076, 16.969], [9.114, 7.223, 14.027], [5.426, 1.456, 13.654], [4.501, 7.655, 17.018], [8.345, 3.86, 17.303], [9.454, 4.918, 17.227], [0.873, 3.112, 20.924], [4.159, 2.796, 17.125], [0.114, 4.719, 16.271]]}, "notes_on_the_results": {"known_limit": "Where our DFT code holds a lanthanide's 4f shell in the core, it uses pslibrary's PAW files with an added f projector. That projector was set by agreement with VASP, so a repeat in VASP isn't wholly independent. "}, "run_times": ["melt and quench of 2 cells with the learned potential PET-MAD, 64 runs (166 atoms): 2,420 to 5,360 s each on 4 vCPUs (AMD EPYC, Intel Xeon).", "r²SCAN relaxation in our DFT code, 128 runs (166 atoms): 146 to 1,028 s each on 16 vCPUs (AMD EPYC, Intel Xeon).", "HSE06 single point in our DFT code, 4 runs (166 atoms): 544 to 955 s each on 16 vCPUs (AMD EPYC, Intel Xeon)."]}